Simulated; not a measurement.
{"formula": "Tl6SI4", "space_group": "P4/mnc", "property": "effective masses", "method": {"name": "r²SCAN+rVV10 without spin–orbit coupling or phonons, as the bare bands' conductivity masses, averaged over each edge's carriers at 300 K", "program": "The DFT code and BoltzTraP2 26.3.1", "known_error": "Without spin–orbit coupling, masses in compounds of Tl, Pb, Bi, Po or At can be far off, and in our tests on two lead chalcogenides were about four times the measured ones or more."}, "notes": ["A carrier's mass is the harmonic mean over directions.", "The distance to the next band is the least at one k-point, among the states within 0.1 eV of the edge.", "Spin–orbit coupling on its heavy atoms can change the masses markedly.", "The remaining notes are on the crystal's structure and ground state.", "Without spin–orbit coupling, the gap in r²SCAN+rVV10 of a halide of Tl or Pb is typically about 10% too narrow.", "With spin–orbit coupling a gap in r²SCAN+rVV10 is usually too narrow, so it needn't be nearer the real one than the gap without."], "caution": "The crystal's structure or ground state is in some doubt; see the notes after the results.", "values": {"electron_mass_mₑ": 0.28, "electron_masses_by_direction_mₑ": {"in the ab plane": 0.55, "along c": 0.14}, "electron_density_of_states_mass_mₑ": 0.34, "effective_density_of_conduction_states_at_300_K_per_cm3": 4.9e+18, "conduction_bottom_at": "Γ", "distance_to_the_next_conduction_band_eV": 0.22, "hole_mass_mₑ": 0.4, "hole_masses_by_direction_mₑ": {"in the ab plane": 0.67, "along c": 0.22}, "hole_density_of_states_mass_mₑ": 0.44, "effective_density_of_valence_states_at_300_K_per_cm3": 7.2e+18, "valence_top_at": "Γ", "distance_to_the_next_valence_band_eV": 0.23}, "structure": {"cell": {"a": 9.123, "c": 9.635}, "sites": [["Tl", "4e", 0, 0, 0.2999], ["Tl", "8h", 0.1086, 0.3106, 0], ["S", "2a", 0, 0, 0], ["I", "8g", 0.1623, 0.6623, 0.25]], "relaxed_in": "r²SCAN+rVV10", "starting_structure": "a measured one from the Crystallography Open Database"}, "ground_state": {"method": "r²SCAN+rVV10", "program": "dft", "energy_above_hull_meV_per_atom": 0, "magnetic_order": "none"}, "notes_on_the_results": {"notes": ["The remaining notes are on the crystal's structure and ground state.", "The ground state's band edges weren't searched for again with spin–orbit coupling, so its gap with that may be too wide."]}, "run_times": {"this_property": ["r²SCAN+rVV10 single point with band energies, 6 runs (22 atoms, 3×3×3 k-mesh): from 14 s (bands at 18 k-points) to 86 s (bands at 320 k-points) on 16 vCPUs (AMD EPYC), summing to 4.8 min.", "BoltzTraP2, band interpolation and Boltzmann transport (22 atoms, 4 bands, 254 irreducible k-points): 6 s on 4 vCPUs (AMD EPYC).", "Together these used 76 vCPU-minutes."]}}